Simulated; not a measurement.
{"formula": "TiCl2", "space_group": "P-3m1", "property": "phonon spectrum", "method": {"name": "harmonic phonons by finite displacements in r²SCAN+U+rVV10", "program": "The DFT code for the forces and phonopy 4.13 for the interpolation, with our own scripts for the force constants and sums", "known_error": "In our tests of r²SCAN on magnetic insulators, mostly with a U, the highest optical frequency at Γ, without any longitudinal shift, was typically 1% from the measured one and at worst 35% (17 crystals), and the entropy, which lacks the spins' part, up to 22% too low (4)."}, "notes": ["The force constants are from frozen waves at 6 distinct wavevectors, on a superlattice that is at least 7 Å across.", "Its magnetic state has less symmetry than its space group, as has any distortion that comes with it, which can split modes, and where it makes two kinds of one named point, the softer is listed.", "The LO–TO splitting is from Born charges and ε∞ found by perturbation theory with PBEsol+U, on the crystal as relaxed in PBEsol+U, with a U of 4 eV on Ti, so the longitudinal modes and the highest frequency are less sure than the rest.", "The optical frequencies at Γ are without the shift of the longitudinal modes.", "The sums over the modes are given whether or not the crystal survives to each temperature, and leave out anharmonicity, thermal expansion and the spins' part.", "An instability between the calculated wavevectors could be missed, as could a weak one to a uniform strain.", "The Debye temperature is that of a Debye spectrum with the same mean frequency, and can lie far from the usual one, which rests on the sound waves.", "The dispersion's lines are in the reciprocal axes of the conventional cell, and run from Γ up to the wave that doubles the primitive cell. A point with * is interpolated, which is least sure for the lowest branches, and can make a real mode imaginary. At ζ = 0 the longitudinal modes have their shift for that direction. On a superlattice under 10 Å across, a low mode with * can be off by half or more, as one was in our test of HfVGe. The moments make some equivalent directions unlike. Each line is only one of those, and its indices don't say which.", "The remaining notes are on the crystal's structure and ground state.", "In our tests on five chlorides and bromides, the gap in r²SCAN with a U was up to 1.5 eV too narrow.", "r²SCAN+U+rVV10 can choose the wrong magnetic order, or give one to a crystal that really has none."], "caution": "Some of these results are doubtful; see the notes after them.", "structure": {"cell": {"a": 3.705, "c": 5.792}, "sites": [["Ti", "1a", 0, 0, 0], ["Cl", "2d", "1/3", "2/3", 0.2416]], "relaxed_in": "r²SCAN+U+rVV10 (U = 1.4 eV on Ti)", "starting_structure": "a calculated one from the Materials Project"}, "values": {"has_imaginary_modes": false, "highest_frequency_cm-1": 331, "optical_frequencies_at_gamma_cm-1": [190, 190, 239, 271, 276, 283], "highest_longitudinal_frequency_at_gamma_cm-1": 331, "frequencies_at_zone_boundary_cm-1": {"A": [29, 30, 58, 186, 186, 227, 272, 277, 312], "L": [88, 111, 152, 178, 193, 234, 251, 262, 290], "M": [94, 115, 151, 172, 194, 230, 250, 264, 295]}, "dispersion_cm-1": {"(ζ, 0, 0)": {"ζ = 0": [0, 0, 0, 190, 190, 239, 274, 283, 328], "ζ = 1/8*": [31, 38, 58, 189, 194, 235, 273, 278, 325], "ζ = 1/4*": [60, 73, 107, 185, 199, 228, 265, 269, 315], "ζ = 3/8*": [84, 102, 140, 178, 198, 227, 254, 266, 302], "ζ = 1/2": [94, 115, 151, 172, 194, 230, 250, 264, 295]}, "(ζ, ζ, 0)": {"ζ = 0": [0, 0, 0, 190, 190, 239, 272, 283, 330], "ζ = 1/6*": [68, 100, 115, 191, 193, 227, 257, 271, 305], "ζ = 1/4*": [83, 132, 135, 186, 196, 224, 249, 269, 285], "ζ = 1/3*": [78, 131, 142, 196, 197, 223, 244, 273, 275], "ζ = 1/2": [94, 115, 151, 172, 194, 230, 250, 264, 295]}, "(0, 0, ζ)": {"ζ = 0": [0, 0, 0, 190, 190, 239, 271, 276, 305], "ζ = 1/8*": [11, 11, 21, 189, 189, 237, 271, 276, 306], "ζ = 1/4*": [21, 21, 40, 188, 188, 233, 272, 277, 309], "ζ = 3/8*": [27, 28, 53, 186, 186, 229, 272, 277, 311], "ζ = 1/2": [29, 30, 58, 186, 186, 227, 272, 277, 312]}}, "density_of_states": {"bin_width_cm-1": 20, "percent_of_modes": [0, 1, 3, 6, 8, 6, 6, 4, 1, 18, 3, 11, 8, 14, 8, 3, 0]}, "mean_frequency_cm-1": 192, "mean_frequency_by_element_cm-1": {"Ti": 195, "Cl": 190}, "debye_temperature_of_the_mean_frequency_K": 368, "widest_gap_cm-1": 20, "branch_groups": [{"branches": 3, "range_cm-1": [0, 152], "kinetic_energy_percent": {"Cl": 55, "Ti": 45}}, {"branches": 6, "range_cm-1": [172, 331], "kinetic_energy_percent": {"Cl": 73, "Ti": 27}}], "zero_point_energy_meV_per_atom": 35.7, "vibrational_free_energy_meV_per_atom": {"50 K": 35, "100 K": 32, "200 K": 16, "298 K": -11, "600 K": -136, "1000 K": -360}, "vibrational_entropy_J_per_K_mol_atoms": {"50 K": 2.8, "100 K": 9.4, "200 K": 21.8, "298 K": 30.6, "600 K": 47.3, "1000 K": 59.9}, "isochoric_heat_capacity_J_per_K_mol_atoms": {"50 K": 5.6, "100 K": 13.9, "200 K": 21.0, "298 K": 23.0, "600 K": 24.4, "1000 K": 24.8}, "isochoric_specific_heat_at_298_K_J_per_g_K": 0.582, "mean_on_site_force_constant_N_per_m": {"Ti": 130, "Cl": 85}, "rms_displacement_along_one_axis_at_298_K_Å": {"Ti": 0.115, "Cl": 0.117}, "rms_displacement_along_one_axis_at_0_K_Å": {"Ti": 0.051, "Cl": 0.056}, "rms_displacement_by_axis_at_298_K_Å": {"Ti": {"c": 0.13, "perpendicular to c": 0.106}, "Cl": {"c": 0.118, "perpendicular to c": 0.117}}}, "measured": ["Measured: heat capacity 69.8 J/(mol K), or 23.3 J/(K·mol of atoms) (298.15 K).", "Measured: heat capacity 69.8 J/(mol K) (298 K).", "Measured: standard entropy 87.4 J/(mol K), or 29.1 J/(K·mol of atoms) (298 K).", "Measured: standard entropy 87.4 J/(mol K) (298 K).", "Measured: standard entropy 20.88 cal/(mol K) (298 K)."], "ground_state": {"method": "r²SCAN+U+rVV10", "program": "dft", "energy_above_hull_meV_per_atom": 0, "magnetic_order": "antiferromagnetic", "kind_of_order_is_decided_in_this_method": false}, "notes_on_the_results": {"notes": ["The zone's boundary is listed only where a wave doubles the cell. The softest mode there has 58% of its kinetic energy on Cl and 42% on Ti, and moves the atoms mostly perpendicular to c.", "The displacements are rough, since they rest on long waves that slide layers, chains or molecules past one another.", "The forces are those of its calculated antiferromagnetic order at 0 K.", "The remaining notes are on the crystal's structure and ground state.", "The crystal's relaxation moved far from the starting structure.", "The lowest calculated mixture of competing phases rests on the fitted energy of Ti, with which that metal's compounds are usually off by 0.1 eV for each of its atoms, and seldom by over 0.3. Alloys and other metal-rich compounds of Ti are left out in r²SCAN+U+rVV10, and one of them might lower the mixture.", "The magnetic order is undecided, since the states that were compared may fill their orbitals differently.", "In its magnetic order, a distortion strains the crystal by up to 0.6%, which is averaged out in the structure that is given."]}, "run_times": {"this_property": ["r²SCAN+U+rVV10 single point (6 atoms, 192 k-points, spin-polarised): 19 s on 4 vCPUs (AMD EPYC).", "r²SCAN+U+rVV10 single point, 34 runs (spin-polarised): from 9 s (6 atoms, 192 k-points) to 34 s (12 atoms, 96 k-points) on 16 vCPUs (AMD EPYC), summing to 12 min.", "PBEsol+U single point, 4 runs (6 atoms, spin-polarised): from 4 s (36 k-points, light settings) to 7 s (72 k-points) on 4 vCPUs (AMD EPYC), summing to 21 s.", "PBEsol+U search for the lowest filling of the orbitals, 2 runs (6 atoms, 18 k-points, spin-polarised, light settings): 4 to 8 s each on 4 vCPUs (AMD EPYC).", "PBEsol+U relaxation, 2 runs (6 atoms, spin-polarised): 7 s (60 k-points, 2 steps) and 15 s (72 k-points, 8 steps) on 4 vCPUs (AMD EPYC).", "PBEsol+U relaxation (6 atoms, 240 k-points, spin-polarised, 2 steps): 7 s on 16 vCPUs (AMD EPYC).", "PBEsol+U single point with band energies (6 atoms, 240 k-points, bands at 141 k-points, spin-polarised): 8 s on 16 vCPUs (AMD EPYC).", "PBEsol+U single point with band energies (6 atoms, 240 k-points, bands at 35 k-points, spin-polarised): 11 s on 4 vCPUs (AMD EPYC).", "PBEsol+U DFPT permittivity and Born charges with their ground state (6 atoms, 60 k-points, further k-points of its own for the field's response, spin-polarised): 19 s on 16 vCPUs (AMD EPYC).", "phonopy, phonon spectrum and thermal properties from given force constants (3 atoms): 2 s on 4 vCPUs (AMD EPYC).", "phonopy, phonon density of states from given force constants (3 atoms): 2 s on 4 vCPUs (AMD EPYC).", "phonopy, phonon dispersion from given force constants (3 atoms): 1 s on 4 vCPUs (AMD EPYC).", "Together these used 3.6 vCPU-hours."]}}